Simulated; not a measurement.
{"formula": "U3Rh3Sb4", "space_group": "I-43d", "property": "relaxed structure and formation energy", "method": {"name": "r²SCAN", "program": "dft", "known_error": "On compounds of Pa to Cm in our tests, with or without rVV10, it missed over 50 measured formation enthalpies by 0.07 to 0.08 eV per atom and 147 volumes by 2.2% on average. Its competing phases and elements may have used any of our builds. Put on one zero, their energies agreed within 0.13 meV per atom in nine of ten, but about one magnetic run in fifty ended in another state."}, "notes": ["A learned potential took the relaxation's first steps, and DFT finished it. No distortion of lower symmetry was looked for, except any that an order of spins or orbitals brings, so the crystal may be unstable against one.", "The values with spin–orbit coupling rest on a further run, with no atom moved and the spins started along c. All the others leave it out. With Pa to Cm we haven't tested the coupling's effect on the formation energy against measurement, and it can differ much between functionals and between programs.", "The hull is built from a list of measured and predicted phases of these elements, in the same method. Most of those were relaxed by a learned potential and then loosely by DFT, which in a few left the potential's cell as it was.", "In our tests the cohesive energies of 22 transition metals missed by 0.4 eV per atom on average, and a compound carries its elements' errors in proportion.", "In our tests the cohesive energies of Th to Cm missed by up to 1 eV per atom.", "The states at the Fermi level are averaged over about 0.1 eV.", "The formation energy is relative to α-U, fcc Rh and rhombohedral Sb.", "Our list of phases has no other structure of this formula, so none was compared.", "A partly filled 5f shell has several states in r²SCAN, and a calculation can end in one that is up to 0.1 eV per atom above the lowest, with another gap and another ranking of the magnetic orders. In our tests, r²SCAN's volumes for metals with moments on uranium ran from 4% too small to 7% too large.", "The moments on uranium are the spins alone, without the orbital moment, which opposes the spin and is usually as large or larger. The real moments on uranium, and their order, may be quite different, and in many such metals they vanish.", "Uranium has no stable isotope, so this crystal is radioactive.", "DFT can miss strong correlation in the 5f bands of uranium, so the real states at the Fermi level may be quite different.", "r²SCAN can give a metal moments that are too large, or that the real one lacks, and can choose the wrong order."], "caution": "Some of these results are doubtful; see the notes after them.", "values": {"formation_energy_eV_per_atom": -0.728, "energy_above_hull_meV_per_atom": 0, "cohesive_energy_eV_per_atom": 5.02, "band_gap_eV": 0.0, "states_at_fermi_level_per_eV_per_atom": 1.02, "unenhanced_sommerfeld_coefficient_mJ_per_K2_per_mol_of_atoms": 2.4, "density_g_per_cm3": 11.08, "volume_Å3_per_atom": 22.64, "magnetic_order": "antiferromagnetic", "kind_of_order_is_decided_in_this_method": false, "net_moment_μB_per_formula_unit": 0.0, "formation_energy_with_spin_orbit_eV_per_atom": -0.741, "band_gap_with_spin_orbit_eV": 0.0, "states_at_fermi_level_with_spin_orbit_per_eV_per_atom": 1.03, "dimensions_of_bonding": 3, "is_polar": false, "nearest_neighbours_Å": {"Rh–Sb": 2.7, "U–Rh": 2.96}, "neighbours": {"U": "4 Rh at 2.96 Å and 8 Sb (4 at 3.33 and 4 at 3.37 Å)", "Rh": "4 Sb at 2.70 Å and 4 U at 2.96 Å", "Sb": "3 Rh at 2.70 Å and 6 U (3 at 3.33 and 3 at 3.37 Å)"}, "shortest_distances_of_other_pairs_Å": {"Sb–Sb": 3.62}, "lowest_mixture_of_other_formulas": [{"formula": "URhSb", "space_group": "F-43m", "share_of_atoms": 0.75, "formation_energy_eV_per_atom": -0.772, "structure_is_from": "the Materials Project"}, {"formula": "RhSb2", "space_group": "P2_1/c", "share_of_atoms": 0.15, "formation_energy_eV_per_atom": -0.505, "structure_is_from": "the Materials Project"}, {"formula": "USb", "space_group": "R-3m", "share_of_atoms": 0.1, "formation_energy_eV_per_atom": -0.727, "structure_is_from": "the Materials Project"}], "energy_above_that_mixture_meV_per_atom": 0}, "measured": ["Measured: band gap 0 eV (metallic, no gap)."], "structure": {"cell": {"a": 9.674}, "sites": [["U", "12a", 0.375, 0, 0.25], ["Rh", "12b", 0.875, 0, 0.25], ["Sb", "16c", 0.0817, 0.0817, 0.0817]], "relaxed_in": "r²SCAN", "before_relaxation": {"source": "a calculated one from the Materials Project", "space_group": "I-43d", "cell": {"a": 9.582}, "sites": [["U", "12a", 0.375, 0, 0.25], ["Rh", "12b", 0.875, 0, 0.25], ["Sb", "16c", 0.0876, 0.0876, 0.0876]]}}, "notes_on_the_results": {"notes": ["The relaxed crystal is itself among the listed phases, one from the Materials Project, and the Materials Project or the COD lists a sample in its space group.", "The magnetic order is undecided, since the lowest states are too close to rank with confidence.", "In its magnetic order, a distortion strains the crystal by up to 0.3% and shifts atoms by up to 0.02 Å, which is averaged out in the structure that is given."]}, "run_times": {"relaxation_and_ground_state": ["r²SCAN single point, 3 runs (20 atoms): from 29 s (5×5×5 k-mesh, light settings) to 69 s (108 k-points, spin-polarised, light settings) on 4 vCPUs (AMD EPYC), summing to 2.2 min.", "r²SCAN single point, 15 runs (spin-polarised): from 17 s (20 atoms, 5×5×5 k-mesh, light settings) to 8.2 min (40 atoms, 64 k-points, light settings) on 16 vCPUs (AMD EPYC), summing to 37 min.", "r²SCAN relaxation, 3 runs (20 atoms, spin-polarised): from 6.0 min (5×5×5 k-mesh, 6 steps) to 58 min (5×5×5 k-mesh, 10 steps) on 16 vCPUs (AMD EPYC), summing to 78 min.", "r²SCAN relaxation, 2 runs (20 atoms, 5×5×5 k-mesh, spin-polarised): 23 min (5 steps) and 69 min (7 steps) on 32 vCPUs (AMD EPYC).", "r²SCAN single point, 2 runs (spin-polarised, light settings): 80 s (20 atoms, 5×5×5 k-mesh) and 17 min (40 atoms, 54 k-points) on 16 vCPUs (AMD EPYC).", "r²SCAN relaxation, with its SCF unconverged, 3 runs (20 atoms, 5×5×5 k-mesh, spin-polarised): 5.9 to 12 min each on 16 vCPUs (AMD EPYC), summing to 24 min.", "r²SCAN single point with band energies (20 atoms, 6×6×6 k-mesh, bands at 90 k-points, spin-polarised): 3.6 min on 16 vCPUs (AMD EPYC).", "r²SCAN single point with density of states (20 atoms, 54 k-points, 432-point k-mesh for the density of states, spin-polarised): 97 s on 16 vCPUs (AMD EPYC).", "r²SCAN+SOC single point with density of states (20 atoms, 54 k-points, 432-point k-mesh for the density of states): 9.3 min on 16 vCPUs (AMD EPYC).", "Together these used 96 vCPU-hours."]}}